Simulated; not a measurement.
{"material": "amorphous SiO₂/largely crystalline HfO₂ with an oxide layer of 75% Ge and 25% Sc", "family": "dipole layers between amorphous silica and largely crystalline hafnia", "design": {"dopant": "Ge", "codopant": "Sc", "share": 25}, "added_cations_1e14_per_cm2": {"Ge": 5.44, "Sc": 1.81}, "method": "Learned potentials made this structure. NEP89 quenched the two films, and PET-MAD relaxed them, and then, with every mass set to 25 u, melted the middle of the stack at 5000 K, held it at 3200 K for 4.5 ps, cooled it to 1400 K in 9 ps and then to 100 K, and relaxed it. r²SCAN at 500 eV (PAW, Γ point, dipole correction) then relaxed it for up to 12 steps, towards 0.12 eV/Å. Atoms tagged 0 stayed where the potentials put them, and those tagged 2 moved as one body. The undoped stacks' and crystalline oxides' values were calculated beforehand in the DFT code, with the same PAW files. A threshold shift is the vacuum step of a blank, which is the same stack with a layer of HfO₂, less this stack's.", "check_against_measurements": "This method missed its check: for six elements, differences between mean shifts were 0.32 V off, where 0.25 was allowed and predicting no change gives 0.44. That supports a large change's direction, and not its size. The other quantities are unchecked. No measured shift was compared for Ge. Measured with Sc alone, in other stacks: −0.05 V for a whole film of its oxide, with fixed charge taken out (Adachi et al., ECS Transactions 11(4), 157, 2007).", "limits": "There is no silicon channel, gate metal or fixed charge, and the layer was put at the interface by hand. The potentials have no explicit long-range electrostatics. PET-MAD's energies favour large dipoles more than r²SCAN's do, so it probably exaggerates differences between layers. The slab's free faces can set its gap. The melt's height is fixed by an assumed volume for each oxide, which the added thickness mostly repeats.", "note": "This is one small glass. Its step scatters from glass to glass by 0.6 to 1.2 V, depending on the layer, so only the mean of many is a prediction. A state's shares are as the DFT code divides it among the atoms, and another division would give other shares.", "zero_of_the_shifts": "The blank only adds HfO₂ to HfO₂, which should shift nothing, yet its vacuum step lies 0.26 ± 0.05 V from that of the stack with no layer, for an unknown cause. So the zero of these shifts is unsure by about that much, and those from the blank were mostly more negative than the measured ones. This layer's mean shift is negative from the blank and positive from the stack with no layer, so the calculation doesn't show which way it moves a threshold.", "threshold_shift_of_all_cells_V": {"mean": -0.176, "standard_error": 0.079, "cells": 125, "mean_from_the_stack_with_no_layer": 0.093}, "r2SCAN": {"vacuum_step_hafnia_less_silica_eV": -1.682, "slab_gap_eV": 4.284, "highest_filled_state_shares": {"O": 0.96, "Si": 0.0, "Hf": 0.03, "Ge": 0.0, "Sc": 0.01}, "lowest_empty_state_shares": {"O": 0.5, "Si": 0.01, "Hf": 0.37, "Ge": 0.1, "Sc": 0.02}, "threshold_shift_V": 0.684, "largest_force_left_eV_per_angstrom": 0.104, "dopants": {"Ge": {"effective_coordination_number": 3.93, "oxygen_bond_angstrom": 1.749, "share_of_its_oxygens_on_Si": 0.2, "share_of_its_oxygens_on_Hf": 0.5}, "Sc": {"effective_coordination_number": 5.15, "oxygen_bond_angstrom": 2.059, "share_of_its_oxygens_on_Si": 0.09, "share_of_its_oxygens_on_Hf": 0.55}}, "Si_O_Si_bridges": 46, "oxygens_on_one_Si": 5, "O_O_bonds": 0}, "structure_from_the_learned_potentials": {"cell_angstrom": [10.5, 10.5, 29.0], "elements": "O O Si Si Si Si O Si O O O Si O O O O O O O O Si Si Si Si O O O O O O O Si O O O O O O Si O Si O O O Si Si Si Si O O Si Si Si O O O Si O O O O O O Si Si Si O O O O O O Hf O O O Hf O Hf O O Hf Hf O Hf O O O O Hf O Hf Hf O O O O O O O O O O O O O O O O Hf O O Hf Hf O Hf O O O O Hf Hf Hf O Hf Hf Hf Hf O O O O O O Hf O O O O Hf Hf O O Hf O O O Ge O Ge O O Ge O O Sc Ge Sc O O O O Ge Ge O O O", "tags": "01000011111001110101001001000010001001101101101111101111101100010011000011211122222122212221112211222121211111121222211212121221121122211211212111111111111111111111111", "positions_angstrom": [[1.488, 1.186, 6.923], [3.542, 1.551, 9.64], [5.208, 3.607, 6.267], [2.001, 6.512, 8.488], [0.108, 1.765, 7.617], [2.524, 10.424, 6.697], [10.455, 3.193, 11.216], [8.046, 0.581, 12.06], [3.07, 3.471, 11.388], [4.035, 1.098, 12.131], [7.12, 1.85, 11.617], [10.142, 4.735, 7.917], [2.964, 9.984, 8.216], [9.54, 7.948, 9.804], [4.511, 9.729, 10.427], [7.789, 2.115, 15.796], [0.076, 7.246, 5.123], [9.026, 7.634, 15.334], [6.92, 10.474, 6.135], [5.326, 9.559, 13.12], [5.449, 0.636, 6.469], [6.545, 5.991, 6.408], [4.221, 4.612, 11.584], [3.738, 6.014, 6.132], [5.057, 3.62, 7.883], [6.642, 3.716, 9.794], [7.717, 6.801, 5.652], [5.443, 2.107, 5.79], [2.614, 6.814, 5.299], [1.752, 9.341, 5.765], [1.761, 7.174, 9.953], [5.653, 4.68, 8.946], [9.348, 0.839, 7.108], [1.266, 7.563, 7.491], [7.86, 9.85, 10.997], [9.539, 5.99, 7.096], [3.376, 6.123, 7.717], [2.816, 9.286, 12.501], [9.556, 4.486, 10.811], [9.103, 8.836, 6.238], [4.197, 9.993, 12.04], [0.394, 2.038, 9.16], [10.342, 3.314, 7.137], [9.592, 1.128, 12.052], [6.897, 3.434, 11.361], [9.23, 7.217, 6.052], [3.042, 1.883, 11.134], [6.227, 10.254, 14.302], [4.597, 5.236, 10.097], [9.206, 4.484, 9.229], [0.049, 1.424, 10.636], [4.172, 0.146, 9.094], [1.478, 8.632, 13.1], [8.212, 4.316, 11.729], [10.305, 5.861, 11.197], [0.462, 8.322, 11.898], [0.271, 7.315, 10.668], [7.96, 9.428, 8.332], [1.522, 1.32, 11.42], [10.048, 10.488, 9.887], [6.523, 4.466, 5.841], [3.907, 4.44, 5.704], [3.986, 0.092, 5.949], [8.835, 9.428, 9.742], [1.427, 7.761, 5.875], [8.323, 10.082, 6.906], [5.592, 3.956, 12.173], [1.805, 7.306, 13.946], [5.176, 6.732, 5.941], [1.083, 5.178, 8.528], [6.45, 5.825, 8.059], [5.37, 0.556, 8.089], [7.613, 1.838, 19.798], [2.239, 8.026, 19.348], [7.556, 4.255, 22.055], [3.907, 10.208, 18.745], [5.9, 9.881, 18.334], [9.224, 5.568, 20.147], [7.556, 8.036, 23.433], [0.561, 6.789, 21.852], [4.056, 4.261, 22.064], [5.806, 5.371, 22.338], [4.054, 8.039, 23.439], [9.396, 7.998, 19.58], [5.806, 0.127, 22.346], [0.556, 4.26, 22.064], [9.306, 1.49, 23.826], [5.581, 3.709, 16.541], [2.305, 1.495, 23.834], [4.056, 2.791, 23.458], [5.806, 1.492, 23.824], [0.571, 6.873, 19.714], [7.467, 7.027, 19.606], [5.867, 2.857, 20.009], [2.306, 9.187, 23.87], [2.306, 3.939, 23.877], [9.345, 2.834, 20.3], [2.338, 0.923, 20.305], [9.302, 3.935, 23.875], [0.559, 9.514, 22.054], [4.048, 1.542, 21.871], [5.664, 8.157, 19.621], [2.304, 6.744, 23.817], [1.079, 3.337, 19.24], [7.554, 1.537, 21.869], [0.866, 8.279, 16.802], [9.402, 10.178, 16.365], [5.772, 5.657, 20.143], [7.192, 6.02, 17.893], [5.8, 4.265, 18.499], [1.987, 3.272, 16.592], [4.044, 6.79, 21.853], [7.283, 7.495, 16.248], [0.558, 8.037, 23.438], [5.808, 9.183, 23.866], [2.306, 0.133, 22.351], [7.556, 9.51, 22.047], [3.927, 8.26, 17.009], [4.105, 5.805, 17.994], [4.054, 9.514, 22.054], [2.298, 9.478, 17.705], [0.556, 2.79, 23.458], [4.19, 1.545, 19.709], [9.307, 6.74, 23.806], [0.481, 1.474, 19.772], [9.306, 5.371, 22.338], [2.306, 5.377, 22.342], [3.984, 7.008, 19.769], [7.653, 0.477, 18.291], [5.809, 3.937, 23.876], [9.906, 2.112, 17.795], [5.915, 0.338, 20.185], [5.804, 6.743, 23.804], [0.558, 1.542, 21.871], [7.556, 2.788, 23.454], [2.378, 5.623, 20.166], [9.255, 0.32, 20.257], [9.305, 9.18, 23.864], [0.502, 5.589, 18.162], [9.614, 4.066, 18.788], [9.307, 0.127, 22.347], [5.362, 1.247, 17.584], [7.554, 6.784, 21.85], [2.31, 4.414, 18.106], [3.616, 5.655, 12.666], [0.016, 1.942, 15.094], [0.606, 9.53, 14.164], [6.047, 2.084, 16.19], [2.27, 0.424, 16.368], [10.304, 8.822, 15.553], [3.821, 3.32, 18.802], [5.5, 1.122, 14.823], [2.347, 5.653, 13.907], [5.687, 6.565, 15.546], [2.339, 2.085, 13.972], [9.246, 9.717, 18.524], [4.167, 6.668, 16.348], [0.672, 2.698, 13.161], [7.653, 0.09, 13.554], [7.498, 8.5, 17.98], [1.073, 4.546, 13.669], [0.676, 10.31, 18.604], [1.826, 1.88, 15.587], [9.299, 1.463, 16.293], [2.971, 5.638, 15.597], [6.494, 9.284, 15.595], [7.698, 3.485, 18.443]]}, "structure_after_r2SCAN": {"cell_angstrom": [10.5, 10.5, 29.0], "elements": "O O Si Si Si Si O Si O O O Si O O O O O O O O Si Si Si Si O O O O O O O Si O O O O O O Si O Si O O O Si Si Si Si O O Si Si Si O O O Si O O O O O O Si Si Si O O O O O O Hf O O O Hf O Hf O O Hf Hf O Hf O O O O Hf O Hf Hf O O O O O O O O O O O O O O O O Hf O O Hf Hf O Hf O O O O Hf Hf Hf O Hf Hf Hf Hf O O O O O O Hf O O O O Hf Hf O O Hf O O O Ge O Ge O O Ge O O Sc Ge Sc O O O O Ge Ge O O O", "tags": "01000011111001110101001001000010001001101101101111101111101100010011000011211122222122212221112211222121211111121222211212121221121122211211212111111111111111111111111", "positions_angstrom": [[1.488, 1.186, 6.923], [3.538, 1.543, 9.632], [5.208, 3.607, 6.267], [2.001, 6.512, 8.488], [0.108, 1.765, 7.617], [2.524, 10.424, 6.697], [10.506, 3.251, 11.192], [8.078, 0.582, 12.012], [3.082, 3.496, 11.298], [4.084, 1.115, 12.105], [7.113, 1.831, 11.607], [10.142, 4.735, 7.917], [2.964, 9.984, 8.216], [9.557, 7.928, 9.814], [4.636, 9.76, 10.401], [8.131, 2.373, 15.439], [0.076, 7.246, 5.123], [9.281, 7.812, 15.063], [6.92, 10.474, 6.135], [5.39, 9.662, 13.168], [5.449, 0.636, 6.469], [6.545, 5.991, 6.408], [4.24, 4.613, 11.554], [3.738, 6.014, 6.132], [5.057, 3.62, 7.883], [6.636, 3.698, 9.785], [7.717, 6.801, 5.652], [5.443, 2.107, 5.79], [2.614, 6.814, 5.299], [1.752, 9.341, 5.765], [1.777, 7.163, 9.955], [5.653, 4.68, 8.946], [9.348, 0.839, 7.108], [1.266, 7.563, 7.491], [7.892, 9.843, 10.967], [9.539, 5.99, 7.096], [3.376, 6.123, 7.717], [2.96, 9.228, 12.342], [9.554, 4.495, 10.794], [9.103, 8.836, 6.238], [4.314, 10.025, 12.003], [0.355, 2.034, 9.165], [10.342, 3.314, 7.137], [9.602, 1.148, 11.972], [6.897, 3.416, 11.348], [9.23, 7.217, 6.052], [3.065, 1.894, 11.129], [6.321, 10.412, 14.287], [4.626, 5.267, 10.093], [9.192, 4.497, 9.219], [0.09, 1.363, 10.62], [4.172, 0.146, 9.094], [1.648, 8.641, 13.027], [8.215, 4.291, 11.714], [10.292, 5.866, 11.202], [0.548, 8.263, 11.928], [0.293, 7.302, 10.674], [7.96, 9.428, 8.332], [1.552, 1.317, 11.406], [10.125, 10.418, 9.872], [6.523, 4.466, 5.841], [3.907, 4.44, 5.704], [3.986, 0.092, 5.949], [8.868, 9.407, 9.72], [1.427, 7.761, 5.875], [8.323, 10.082, 6.906], [5.592, 3.939, 12.162], [2.009, 7.402, 13.992], [5.176, 6.732, 5.941], [1.083, 5.178, 8.528], [6.45, 5.825, 8.059], [5.37, 0.556, 8.089], [8.065, 2.079, 19.46], [2.698, 8.306, 19.054], [8.028, 4.502, 21.714], [4.39, 10.458, 18.219], [6.426, 10.145, 17.926], [9.679, 5.827, 19.803], [8.029, 8.283, 23.093], [1.033, 7.037, 21.511], [4.528, 4.508, 21.723], [6.279, 5.619, 21.997], [4.526, 8.286, 23.098], [9.858, 8.256, 19.382], [6.279, 0.375, 22.005], [1.028, 4.507, 21.723], [9.778, 1.738, 23.485], [5.948, 4.051, 16.238], [2.777, 1.742, 23.493], [4.528, 3.038, 23.117], [6.278, 1.74, 23.483], [1.029, 7.111, 19.338], [7.946, 7.284, 19.303], [6.321, 3.102, 19.762], [2.778, 9.435, 23.53], [2.778, 4.187, 23.536], [9.781, 3.1, 19.981], [2.822, 1.126, 19.95], [9.775, 4.183, 23.535], [1.031, 9.761, 21.713], [4.521, 1.789, 21.53], [6.067, 8.39, 19.145], [2.777, 6.992, 23.476], [1.502, 3.614, 18.927], [8.027, 1.785, 21.528], [0.909, 8.553, 16.84], [9.642, 10.383, 16.076], [6.248, 5.918, 19.823], [7.655, 6.247, 17.575], [6.219, 4.485, 18.251], [2.442, 3.208, 16.434], [4.516, 7.037, 21.512], [7.602, 7.645, 16.045], [1.03, 8.285, 23.098], [6.28, 9.43, 23.525], [2.778, 0.38, 22.01], [8.028, 9.757, 21.706], [3.917, 8.339, 16.444], [4.551, 6.048, 17.701], [4.526, 9.762, 21.713], [2.72, 9.699, 17.361], [1.028, 3.038, 23.117], [4.67, 1.766, 19.356], [9.779, 6.988, 23.465], [0.949, 1.759, 19.449], [9.778, 5.618, 21.997], [2.778, 5.625, 22.002], [4.412, 7.249, 19.453], [8.184, 0.724, 17.925], [6.281, 4.184, 23.536], [10.282, 2.397, 17.485], [6.383, 0.563, 19.84], [6.276, 6.99, 23.463], [1.03, 1.79, 21.53], [8.028, 3.036, 23.113], [2.813, 5.881, 19.824], [9.736, 0.577, 19.916], [9.777, 9.428, 23.523], [0.962, 5.804, 17.8], [10.041, 4.315, 18.455], [9.78, 0.374, 22.006], [5.935, 1.661, 17.429], [8.026, 7.031, 21.509], [2.753, 4.601, 17.723], [3.638, 5.673, 12.617], [0.339, 2.026, 14.886], [0.873, 9.662, 14.03], [6.416, 2.428, 15.916], [2.681, 0.435, 15.822], [10.538, 8.988, 15.398], [4.263, 3.585, 18.553], [5.714, 1.368, 14.692], [2.42, 5.712, 13.888], [5.988, 6.813, 15.237], [2.584, 2.487, 13.712], [9.794, 9.903, 18.213], [4.461, 6.78, 16.017], [0.793, 2.933, 13.059], [7.752, 0.083, 13.518], [8.023, 8.714, 17.71], [1.019, 4.766, 13.728], [1.158, 10.697, 18.198], [2.165, 1.964, 15.283], [9.564, 1.656, 16.083], [3.239, 5.61, 15.498], [6.593, 9.563, 15.691], [8.11, 3.732, 18.126]]}, "run_times": ["melt and quench of 2 cells with the learned potential PET-MAD, 64 runs (167 atoms): 2,068 to 11,118 s each on 4 vCPUs (AMD EPYC, Intel Xeon).", "r²SCAN relaxation, 128 runs (167 atoms): 99 to 1,210 s each on 16 vCPUs (AMD EPYC, Intel Xeon).", "HSE06 single point, 4 runs (167 atoms): 429 to 736 s each on 16 vCPUs (AMD EPYC)."]}